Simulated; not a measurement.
{"formula": "Ti3Te2Se2", "space_group": "C2/m", "property": "magnetocrystalline anisotropy and orbital moments", "method": {"name": "r²SCAN with spin–orbit coupling, in the projected form, by second variation, summed by tetrahedra, without the spins' canting", "program": "dft", "known_error": "On 20 ferromagnetic metals in our tests, given their measured structures and orders, it had the measured easy direction for 16 and the anisotropy constant within a factor of two for 10, but another order can reverse its sign. r²SCAN has no unique form for spins that can tilt. On 60 random magnets with small cells, in the DFT code but with smearing, older PAW data and coarser k-meshes, the spin–orbit part in its multicollinear form, which we trust less, differed from the projected form's by a median of 21%, and had the other sign for 6."}, "notes": ["In the calculated order, spins are opposed in all of the Ti1–Ti2 pairs at 3.17 Å and in none of the Ti2–Ti2 pairs at 3.19 Å. An element's sites are numbered as they come in the structure. The real crystal's pattern can be another.", "The anisotropy is for 0 K, and includes the dipolar energy. We haven't tested the orbital moments against measurements.", "The remaining notes are on the crystal's structure and ground state.", "Without a U, r²SCAN can turn an insulating sulfide or selenide with moments into a metal, as r²SCAN did GaV₄S₈ in our tests, though most such metals had no gap in HSE06 either.", "r²SCAN can give a metal moments that are too large, or that the real one lacks, and can choose the wrong order."], "caution": "Some of these results are doubtful; see the notes after them.", "values": {"anisotropy_constant_MJ_per_m3": 0.028, "anisotropy_energy_meV_per_magnetic_atom": 0.0092, "easy_axis": "[−0.30 0 1]", "hard_axis": "[0.58 0 1]", "direction_is_clear_of_the_k_point_error": true, "spin_magnetisation_T": 0.07, "orbital_moments_μB": {"spins along [−0.30 0 1]": {"Ti1": 0.0, "Ti2": -0.007}, "spins along b": {"Ti1": -0.018, "Ti2": -0.009}}}, "structure": {"cell": {"a": 13.972, "b": 3.782, "c": 6.778, "beta": 117.04}, "sites": [["Ti", "2a", 0, 0, 0], ["Ti", "4i", 0.2538, 0, 0.1929], ["Te", "4i", 0.3666, 0, 0.6886], ["Se", "4i", 0.1168, 0, 0.7886]], "relaxed_in": "r²SCAN", "starting_structure": "a calculated one from the Materials Project"}, "ground_state": {"method": "r²SCAN", "program": "dft", "energy_above_hull_meV_per_atom": 0, "magnetic_order": "ferrimagnetic"}, "notes_on_the_results": {"notes": ["Spin–orbit coupling is added to the collinear state by second variation. In r²SCAN the spin moments within atomic spheres are Ti1 −0.78, Ti2 0.76 μB.", "The easiest direction is [−0.30 0 1]. Spins along b cost 0.0092 meV per magnetic atom more, and along [0.58 0 1], the hardest, 0.0564. The barrier between the first two is K = 0.0278 MJ/m³, to within about 0.0064 from the k-points and how they are summed.", "In meV per magnetic atom, the energy along b less that along [−0.30 0 1] is made of +0.0085 from spin–orbit coupling in second variation with smearing, +0.0031 from removing the smearing and −0.0025 from the dipolar fields between the atoms (without a sample's shape). Half the change in each element's spin–orbit energy is Ti −0.0111, Te +0.0390, Se −0.0204. That splits what two elements cause together equally between them, and would add up to the first part if second order were exact.", "Orbital moments are means over a site's atoms, projected on orthogonalised (Löwdin) atomic orbitals, in second variation, and positive where parallel to the atom's spin.", "The anisotropy field 2|K|/M would be 1.00 T and the hardness 2.67, but no field, magnetic hardness or energy product is given as a value where μ₀M is under 0.2 T.", "The elements' parts nearly cancel, so second variation may be far off a self-consistent result.", "The dipolar part is summed over the spin density of the run without spin–orbit coupling. It leaves out each atom's field on itself, taking an atom to be all the points that lie nearest to it. With touching spheres as the atoms, it would be −0.0022 meV per magnetic atom, in place of −0.0025.", "In its projected form, r²SCAN sees the spin density only along the direction that is being tested, so a tilt of the spins away from that direction has no exchange field. Symmetry lets the spins cant when they lie along some of these directions. The projected form leaves out the energy of that canting, which can exceed the whole anisotropy, and reverse its sign.", "The finest k-mesh has 2,304 points. The directions' energies are summed on it by tetrahedra, which have no smearing but converge more slowly with the k-mesh. The density, the spin and orbital moments and the elements' shares have a Gaussian smearing of 0.1 eV. The PAW data and the cutoff, of 495 eV, are the defaults of the DFT code."]}, "run_times": {"this_property": ["r²SCAN single point (7 atoms, 288 k-points, spin-polarised): 26 s on 4 vCPUs (Intel Xeon).", "NumPy and SciPy, dipolar sum over the spin density: 3 s on 4 vCPUs (Intel Xeon).", "r²SCAN single point with force-theorem magnetic anisotropy, continued from the converged state (7 atoms, 288 k-points, 2,304-point k-mesh for the non-self-consistent bands, spin-polarised): 3.6 min on 4 vCPUs (Intel Xeon).", "Together these used 17 vCPU-minutes."]}}